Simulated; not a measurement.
{"formula": "MoMn2PtN", "space_group": "P4/mmm", "property": "magnetic ground state among collinear orders", "method": {"name": "r²SCAN", "program": "dft", "known_error": "On metals of V to Ni other than oxides and halides in our tests, it told rightly whether a magnet has a net moment or is an antiferromagnet in 82 of 96, made strong magnets' net moments 14% too large on average, and gave moments to 13 of 22 that have no magnetic order. Its competing phases and elements may have used any of our builds. Put on one zero, their energies agreed within 0.13 meV per atom in nine of ten, but about one magnetic run in fifty ended in another state."}, "notes": ["The moments are spins alone, and a site's is that within a sphere whose radius is about 0.4 of its atom's shortest bond.", "The values with spin–orbit coupling rest on a further run, with no atom moved and the spins started along c. All the others leave it out.", "Plain r²SCAN's moments in the antiferromagnetic metals that we tested were about right where the measured ones are large, but 1 to 2 μB too high where those are about 2 μB or less. Plain r²SCAN also gives moments, small or large, to many metals that have no magnetic order.", "r²SCAN's large moments on Mn made several metals' volumes over 5% too large in our tests."], "caution": "Some of these results are doubtful; see the notes after them.", "values": {"magnetic_order": "antiferromagnetic", "kind_of_order_is_decided_in_this_method": false, "net_moment_μB_per_formula_unit": 0.0, "site_moments_μB": {"Mn": [3.21, -3.21]}, "with_spin_orbit": {"sizes_of_spin_moments_μB": {"Mn": 3.2}, "net_spin_moment_μB_per_formula_unit": 0.0}, "without_it_on_the_same_k_points": {"sizes_of_spin_moments_μB": {"Mn": 3.21}, "net_spin_moment_μB_per_formula_unit": 0.13}, "list_of_orders": [{"order": "spins opposed in all of the Mn–Mn pairs at 2.87 Å, all at 4.01 Å and none of the bridged Mn–Mn pairs at 4.05 Å", "energy_meV_per_magnetic_atom": -21}, {"order": "the ground state's order (spins opposed in all of the Mn–Mn pairs at 2.87 Å, none at 4.01 Å and none of the bridged Mn–Mn pairs at 4.05 Å)", "energy_meV_per_magnetic_atom": -11.7}, {"order": "spins opposed in all of the Mn–Mn pairs at 2.87 Å, half at 4.01 Å and none of the bridged Mn–Mn pairs at 4.05 Å", "energy_meV_per_magnetic_atom": -1.9}, {"order": "parallel spins on Mn with Mo opposed", "energy_meV_per_magnetic_atom": 0}, {"order": "spins opposed in half of the Mn–Mn pairs at 2.87 Å, all at 4.01 Å and all of the bridged Mn–Mn pairs at 4.05 Å", "energy_meV_per_magnetic_atom": 80}]}, "structure": {"cell": {"a": 3.976, "c": 4.085}, "sites": [["Mo", "1a", 0, 0, 0], ["Mn", "2e", 0, 0.5, 0.5], ["Pt", "1c", 0.5, 0.5, 0], ["N", "1b", 0, 0, 0.5]], "relaxed_in": "r²SCAN", "starting_structure": "a calculated one from the Alexandria database"}, "ground_state": {"method": "r²SCAN", "program": "dft", "energy_above_hull_meV_per_atom": 139}, "notes_on_the_results": {"notes": ["By their coarse meshes of k-points, the list's energies can be several meV off.", "The magnetic order is undecided, since the lowest states are too close to rank with confidence. One of them has a net moment of 0.7 μB per formula unit, and the values are for another. Spins are opposed in all of the Mn–Mn pairs at 2.81 Å and in none at 3.98 Å. The spins form alternating (100) layers, 2.0 Å apart. The pairs that N bridges at over 140° are Mn–N–Mn at 3.98 Å (180°), all parallel.", "This is the lowest state found from ten collinear starts. The list's distances and energies, per Mn, are from rougher runs with fewer k-points, on the structure relaxed from parallel spins. With the two compared states relaxed and with the full k-points, this state lies 41 meV per Mn below the state whose large Mn spins are parallel. The order that is lowest in the list ends 0.5 meV per Mn above this one. The list leaves out further states, from +24 up.", "This order ends lower than in the list, after a relaxation that strains the crystal by up to 2.0%."]}}